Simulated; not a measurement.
{"conductor": "PdSi (MnP type)", "space_group": "Pnma (62)", "shape": "a free-standing (010) film", "atoms_in_the_bare_cut's_repeat": "Pd16Si16", "nominal_thickness_nm_at_r²SCAN's_lattice": 1.38, "series": ["The (010) films of PdSi (MnP type)"], "about": "The ballistic conductance counts the channels that are open along the current, with the atoms at rest. It's the most that this perfect periodic structure could pass, with ideal contacts, and isn't a resistivity: a real line conducts far less once it's longer than a mean free path, and roughness can scatter its surface's states most.", "method": "Plane-wave PAW DFT in VASP, in r²SCAN, PBEsol, RPBE and PBEsol+SOC, at 450 eV, with the datasets Si and Pd, about 15 Å of vacuum and no dipole correction. The structure is r²SCAN's, and in PBEsol and RPBE it's scaled evenly to that method's own bulk volume, without being relaxed again. PBEsol+SOC adds spin–orbit coupling to PBEsol's converged potential, without further self-consistency. The self-consistent run, which gives the work function, has a Gaussian smearing of 0.06 eV, and k-points that span 60 Å or more. In its fixed potential we took the bands and their slopes at 72 k-points in r²SCAN. Our own script then continued each level linearly across its cell of that mesh, found the chemical potential at 300 K, and averaged the number of open channels over the electrons' energies. The bulk's values are calculated likewise, along the same direction. The nominal thickness is that of a layer that holds the conductor's atoms at the bulk's mean volume for an atom. The excess energy is at 0 K, over as much of the bulk crystal as its atoms make. 1 fΩ m² is 10⁻¹⁵ Ω m², and one quantum is 77.5 µS.", "structure_found_by": "It's a flat cut through the crystal. It keeps r²SCAN's bulk lattice along its plane, in the shortest repeat. PBEsol relaxed all its atoms, both as cut and from a shaken start with no symmetry. The shaken one ended no lower, to within 9 meV, so r²SCAN then relaxed the other. Longer repeats and other packings weren't searched, so it needn't be the lowest form, and a real film might reconstruct or break up. r²SCAN's relaxation has 0.1 eV of smearing, and k-points that span 40 Å or more. With those it also tried a start with parallel moments and one with mixed signs. No moment of 0.1 μB stayed that lowers the cell by 3 meV, so the final runs start with no spin.", "tests": "Our sums gave free electrons' exact conductance within 1% in one, two and three dimensions, but they can miscount at a node or a small gap, usually upwards, unless the mesh there is very fine. Several metals' bulk conductances are within about 1% of those that a second code, our DFT code, gave by another method, and CoSi's and CuAl2's within 3%. A finer mesh moved most tested bulks' by at most about 1%. In seven films, of Cu, Ru, Mo, NiAl, MoP, CoSi and NbAs, a cutoff of 600 eV, 5 Å more vacuum, denser k-points or a finer mesh for the bands moved r²SCAN's conductance by at most 1.1%, its excess energy by 0.4% and its work function by 0.03 eV (0.7%). ", "lab_check": "The conductance hasn't been checked against measurements. The work functions missed our check, on 24 clean faces of ten elements, in films of 1.5 nm or more, against Derry, Kern and Worth's recommended values (as arXiv:1902.07811 quotes them). On average r²SCAN's were 0.28 eV (5.9%) off, PBEsol's 0.20 eV (4.2%) and RPBE's 0.41 eV (8.7%), mostly too low, where our mark was 5%. Their changes between faces were 38 to 43% off, against a mark of 35%, though about 89% had the right sign.", "results": {"r²SCAN": {"ballistic_conductance_along": {"[100]": {"in_quanta_of_2e2_over_h_per_nm_of_width": 8.7, "per_area_of_the_cross_section_per_fOhm_m2": 0.489, "the_bulk's_per_fOhm_m2": 0.605, "over_the_bulk's": 0.808, "quanta_with_the_chemical_potential_shifted_by_eV": {"-0.2": 7.74, "-0.1": 8.37, "+0.1": 8.55, "+0.2": 9.31}, "conductivity_over_the_bulk's_if_all_states_had_one_lifetime": 0.498}, "[001]": {"in_quanta_of_2e2_over_h_per_nm_of_width": 5.34, "per_area_of_the_cross_section_per_fOhm_m2": 0.3, "the_bulk's_per_fOhm_m2": 0.457, "over_the_bulk's": 0.656, "quanta_with_the_chemical_potential_shifted_by_eV": {"-0.2": 4.81, "-0.1": 5.42, "+0.1": 6.21, "+0.2": 6.78}, "conductivity_over_the_bulk's_if_all_states_had_one_lifetime": 0.352}}, "density_of_states_at_the_chemical_potential_per_eV_and_atom_of_the_conductor": 0.298, "the_bulk's_density_of_states": 0.25, "work_function_eV": 4.7, "excess_energy_eV_per_atom": 0.192, "excess_energy_per_nominal_surface_J_m2": 1.44}, "PBEsol": {"lengths_scaled_by": 0.9943, "ballistic_conductance_along": {"[100]": {"in_quanta_of_2e2_over_h_per_nm_of_width": 8.87, "per_area_of_the_cross_section_per_fOhm_m2": 0.501, "the_bulk's_per_fOhm_m2": 0.604, "over_the_bulk's": 0.828, "quanta_with_the_chemical_potential_shifted_by_eV": {"-0.2": 7.63, "-0.1": 8.34, "+0.1": 8.53, "+0.2": 9.28}, "conductivity_over_the_bulk's_if_all_states_had_one_lifetime": 0.518}, "[001]": {"in_quanta_of_2e2_over_h_per_nm_of_width": 5.45, "per_area_of_the_cross_section_per_fOhm_m2": 0.308, "the_bulk's_per_fOhm_m2": 0.463, "over_the_bulk's": 0.665, "quanta_with_the_chemical_potential_shifted_by_eV": {"-0.2": 4.77, "-0.1": 5.34, "+0.1": 6.2, "+0.2": 6.68}, "conductivity_over_the_bulk's_if_all_states_had_one_lifetime": 0.353}}, "density_of_states_at_the_chemical_potential_per_eV_and_atom_of_the_conductor": 0.315, "the_bulk's_density_of_states": 0.26, "work_function_eV": 4.71, "excess_energy_eV_per_atom": 0.21, "excess_energy_per_nominal_surface_J_m2": 1.59}, "RPBE": {"lengths_scaled_by": 1.0116, "ballistic_conductance_along": {"[100]": {"in_quanta_of_2e2_over_h_per_nm_of_width": 8.44, "per_area_of_the_cross_section_per_fOhm_m2": 0.469, "the_bulk's_per_fOhm_m2": 0.581, "over_the_bulk's": 0.807, "quanta_with_the_chemical_potential_shifted_by_eV": {"-0.2": 7.53, "-0.1": 7.35, "+0.1": 8.75, "+0.2": 8.99}, "conductivity_over_the_bulk's_if_all_states_had_one_lifetime": 0.507}, "[001]": {"in_quanta_of_2e2_over_h_per_nm_of_width": 5.31, "per_area_of_the_cross_section_per_fOhm_m2": 0.294, "the_bulk's_per_fOhm_m2": 0.442, "over_the_bulk's": 0.667, "quanta_with_the_chemical_potential_shifted_by_eV": {"-0.2": 4.9, "-0.1": 5.32, "+0.1": 6.12, "+0.2": 6.88}, "conductivity_over_the_bulk's_if_all_states_had_one_lifetime": 0.359}}, "density_of_states_at_the_chemical_potential_per_eV_and_atom_of_the_conductor": 0.351, "the_bulk's_density_of_states": 0.273, "work_function_eV": 4.5, "excess_energy_eV_per_atom": 0.154, "excess_energy_per_nominal_surface_J_m2": 1.13}, "PBEsol+SOC": {"lengths_scaled_by": 0.9943, "ballistic_conductance_along": {"[100]": {"in_quanta_of_2e2_over_h_per_nm_of_width": 8.84, "per_area_of_the_cross_section_per_fOhm_m2": 0.499, "the_bulk's_per_fOhm_m2": 0.601, "over_the_bulk's": 0.831, "quanta_with_the_chemical_potential_shifted_by_eV": {"-0.2": 7.67, "-0.1": 8.36, "+0.1": 8.45, "+0.2": 9.27}, "conductivity_over_the_bulk's_if_all_states_had_one_lifetime": 0.515}, "[001]": {"in_quanta_of_2e2_over_h_per_nm_of_width": 5.39, "per_area_of_the_cross_section_per_fOhm_m2": 0.305, "the_bulk's_per_fOhm_m2": 0.462, "over_the_bulk's": 0.659, "quanta_with_the_chemical_potential_shifted_by_eV": {"-0.2": 4.66, "-0.1": 5.24, "+0.1": 5.86, "+0.2": 6.37}, "conductivity_over_the_bulk's_if_all_states_had_one_lifetime": 0.343}}, "density_of_states_at_the_chemical_potential_per_eV_and_atom_of_the_conductor": 0.316, "the_bulk's_density_of_states": 0.261}}, "agreement_on_the_conductance_per_area": {"[100]": {"range_across_methods_as_percent_of_their_mean": 7, "it_is": "below the bulk's in every method"}, "[001]": {"range_across_methods_as_percent_of_their_mean": 5, "it_is": "below the bulk's in every method"}}, "inside_the_film": {"about": "In r²SCAN. The shares of the conductance along [100] weigh each state by its projections on the atoms' spheres, which favour d orbitals.", "layers": 8, "spacings_of_the_top_layers_in_the_bulk_and_here_A": [[1.725, 1.564], [1.725, 1.731], [1.725, 1.71]], "percent_of_the_conductance_by_layer_from_the_top": [["Pd2Si2", 16.2], ["Pd2Si2", 12.1], ["Pd2Si2", 10.9], ["Pd2Si2", 10.8], ["Pd2Si2", 10.8], ["Pd2Si2", 10.9], ["Pd2Si2", 12.1], ["Pd2Si2", 16.2]]}, "structure_in_r²SCAN": {"repeat_A": [[5.5894, 0.0, 0.0], [0.0, 6.1375, 0.0]], "currents'_directions": {"[100]": [1.0, 0.0, 0.0], "[001]": [0.0, -1.0, 0.0]}, "atoms_A": [["Pd", 2.751, 1.905, 7.725], ["Pd", 5.545, 1.164, 7.725], ["Si", 1.816, -0.327, 7.652], ["Si", 4.611, -2.741, 7.652], ["Pd", 2.814, -1.876, 9.288], ["Pd", 5.609, -1.193, 9.288], ["Si", 3.801, 0.421, 9.217], ["Si", 1.006, -3.49, 9.217], ["Pd", 2.779, 1.886, 10.989], ["Pd", 5.574, 1.183, 10.989], ["Si", 1.813, -0.429, 10.978], ["Si", 4.608, -2.64, 10.978], ["Pd", 2.819, -1.89, 12.698], ["Pd", 5.614, -1.179, 12.698], ["Si", 3.778, 0.435, 12.689], ["Si", 0.984, -3.504, 12.689], ["Pd", 2.77, 1.89, 14.402], ["Pd", 5.565, 1.179, 14.402], ["Si", 1.811, -0.435, 14.411], ["Si", 4.606, -2.633, 14.411], ["Pd", 2.811, -1.886, 16.111], ["Pd", 5.605, -1.183, 16.111], ["Si", 3.776, 0.429, 16.122], ["Si", 0.981, -3.497, 16.122], ["Pd", 2.775, 1.876, 17.812], ["Pd", 5.57, 1.193, 17.812], ["Si", 1.789, -0.421, 17.883], ["Si", 4.583, -2.648, 17.883], ["Pd", 2.839, -1.905, 19.375], ["Pd", 5.634, -1.164, 19.375], ["Si", 3.773, 0.327, 19.448], ["Si", 0.979, -3.396, 19.448]]}, "run_times": ["r²SCAN relaxation of a bulk crystal, in VASP, 2 runs (8 atoms): 133 to 293 s each on 16 vCPUs (AMD EPYC).", "r²SCAN bands of a bulk crystal, in VASP (8 atoms): 978 s on 32 vCPUs (AMD EPYC).", "PBEsol relaxation of a bulk crystal, in VASP, 2 runs (8 atoms): 43 to 218 s each on 16 vCPUs (Intel Xeon).", "PBEsol bands of a bulk crystal, in VASP (8 atoms): 445 s on 32 vCPUs (AMD EPYC).", "RPBE relaxation of a bulk crystal, in VASP, 2 runs (8 atoms): 90 to 262 s each on 16 vCPUs (AMD EPYC, Intel Xeon).", "RPBE bands of a bulk crystal, in VASP (8 atoms): 380 s on 32 vCPUs (AMD EPYC).", "PBEsol bands with spin–orbit coupling of a bulk crystal, in VASP (8 atoms): 1,431 s on 32 vCPUs (AMD EPYC).", "PBEsol relaxation of a film, in VASP, 2 runs (32 atoms): 778 to 1,734 s each on 32 vCPUs (AMD EPYC, Intel Xeon).", "r²SCAN relaxation of a film, in VASP (32 atoms): 1,400 s on 32 vCPUs (Intel Xeon).", "r²SCAN single point of a film, in VASP, 2 runs (32 atoms): 1,780 to 3,013 s each on 32 vCPUs (AMD EPYC).", "r²SCAN bands of a film, in VASP (32 atoms): 3,123 s on 32 vCPUs (Intel Xeon).", "r²SCAN single point of a bulk crystal, in VASP (8 atoms): 661 s on 16 vCPUs (AMD EPYC).", "PBEsol bands of a film, in VASP (32 atoms): 1,086 s on 32 vCPUs (AMD EPYC).", "PBEsol single point of a bulk crystal, in VASP (8 atoms): 133 s on 16 vCPUs (AMD EPYC).", "RPBE bands of a film, in VASP (32 atoms): 1,266 s on 32 vCPUs (AMD EPYC).", "RPBE single point of a bulk crystal, in VASP (8 atoms): 203 s on 16 vCPUs (Intel Xeon).", "PBEsol bands with spin–orbit coupling of a film, in VASP (32 atoms): 4,863 s on 32 vCPUs (AMD EPYC)."]}